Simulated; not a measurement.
{"formula": "YAg3Se3", "space_group": "R-3", "property": "refractive index and optical absorption", "method": {"name": "r²SCAN by independent particles, moved to HSE06's gap, without excitons, local fields, phonons or spin–orbit coupling", "program": "dft", "known_error": "In our tests on 54 crystals with direct gaps over 1.2 eV, it missed the refractive index measured below the gap by 3% on average, while Abbe numbers were about a quarter too high, and absorption near the edge was often only half the measured."}, "notes": ["The onsets share the error of HSE06's gap. In our tests on 80 compounds of Cu or Ag, HSE06 missed the measured gap by 0.35 eV on average, and was usually too narrow.", "The remaining notes are on the crystal's structure and ground state.", "r²SCAN puts Cu's and Ag's filled d levels too high, so such a compound's gap is typically 0.6 to 1.1 eV too narrow, and can close."], "caution": "Some of these results are doubtful; see the notes after them.", "values": {"refractive_index_at_long_wavelengths": 2.79, "electronic_permittivity": 7.78, "refractive_index_at_589_nm": 3.14, "refractive_index_at_589_nm_by_polarisation": {"across c": 3.02, "along c": 3.38}, "birefringence_at_long_wavelengths": 0.162, "birefringence_at_589_nm": 0.355, "abbe_number": null, "onset_of_direct_absorption_at_1_per_μm_eV": 1.71, "onset_above_band_gap_eV": 0.09, "onset_of_direct_absorption_at_10_per_μm_eV": 2.75, "direct_absorption_at_589_nm_per_μm": 6.0, "efficiency_of_an_ideal_solar_cell_0.5_μm_thick_by_direct_absorption_percent": 27.1}, "structure": {"cell": {"a": 7.428, "c": 20.913}, "sites": [["Ag", "18f", 0.0033, 0.3425, 0.3713], ["Y", "6c", 0, 0, 0.1664], ["Se", "18f", 0.001, 0.6628, 0.4274]], "relaxed_in": "r²SCAN", "starting_structure": "a calculated one from the Alexandria database"}, "ground_state": {"method": "r²SCAN", "program": "dft", "energy_above_hull_meV_per_atom": 24, "magnetic_order": "none"}, "notes_on_the_results": {"notes": ["Every transition is moved up by 0.48 eV, which makes the least direct gap 1.61 eV, as in HSE06. That is also its band gap.", "The transition across r²SCAN's least direct gap, at Γ, is allowed: its Kane energy 2|p|²/m is 2.89 eV, as a mean over polarisations (4.3 across c and 0.00 along c). That is summed over the 2 transitions within about 0.03 eV of the lowest.", "Some polarisation reaches 1 per μm at 1.66 eV, and at 1.83 eV all of them do, a spread of 0.17 eV. By axis, it is first reached at 1.66 eV across c and 1.83 eV along c.", "Up to 9 eV, the mean ε₂, smoothed by 0.1 eV, has a peak of 12 at 4.0 eV.", "Light of 589 nm lies above the direct gap, so the index there is the real part of a complex one, which we haven't tested and which can change fast with the wavelength. The mean index doesn't rise from 656 nm to 486, where it is 3.20 and 3.18, so it has no Abbe number.", "Sunlight (AM1.5G) offers 25.0 mA/cm² above the band gap of 1.61 eV, of which a film 500 nm thick on a mirror, with no reflection at its front, absorbs 22.4. With only the radiative loss of a perfect absorber with that gap, a film's efficiency would be 27.1%.", "Spin–orbit coupling, which is left out, narrows the least direct gap by 0.12 eV, and may move the onsets by as much."]}, "run_times": {"this_property": ["HSE06 single point with band energies (14 atoms, 4×4×4 k-mesh, bands at 1 k-point): 60 s on 16 vCPUs (AMD EPYC).", "r²SCAN single point with independent-particle optics, 2 runs (14 atoms, 4×4×4 k-mesh): 18 s (1 k-point for the optics, 31 empty bands) and 28 min (72 empty bands, k·p interpolation between the k-points) on 4 vCPUs (AMD EPYC).", "Together these used 2.2 vCPU-hours."]}}